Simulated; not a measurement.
{"formula": "La2HfO5", "space_group": "C2/c", "property": "elastic stiffness", "method": {"name": "r²SCAN, from the stresses under strains of about 1% with the atoms relaxed, at 0 K", "program": "dft", "known_error": "In our tests of r²SCAN on semiconductors and insulators without moments, the bulk modulus was typically 6% from the measured one (167 crystals), and the shear modulus 4%, mostly too high (57)."}, "notes": ["The constants are the independent ones, in Voigt's notation, with x along a and y in the plane of a and b.", "The first three moduli are a polycrystal's, as Hill's means of Reuss's and Voigt's bounds, and they give the sound speeds and the Debye temperature. The hydrostatic bulk modulus is a single crystal's, in the limit of zero pressure. The minimum conductivity is Cahill's estimate of what vibrations alone would carry in the same solid fully disordered, at high temperature, and isn't the crystal's.", "An elastically stable crystal can still have unstable vibrations.", "The values leave out spin–orbit coupling.", "The remaining notes are on the crystal's structure and ground state.", "The gap in r²SCAN is typically 20 to 30% too narrow, by our tests."], "caution": "The crystal's structure or ground state is in some doubt; see the notes after the results.", "values": {"bulk_modulus_GPa": 146, "shear_modulus_GPa": 63.4, "young_modulus_GPa": 166, "poisson_ratio": 0.31, "elastically_stable": true, "elastic_constants_GPa": {"C11": 220, "C12": 83.0, "C13": 109, "C22": 262, "C23": 107, "C33": 247, "C44": 85.0, "C55": 62.3, "C66": 43.8, "C15": -0.7, "C25": -9.7, "C35": -18.4, "C46": -18.6}, "density_g_per_cm3": 7.31, "hydrostatic_bulk_modulus_GPa": 145, "bulk_modulus_bounds_GPa": [145, 148], "shear_modulus_bounds_GPa": [59.9, 67.0], "universal_anisotropy_index": 0.6, "bulk_over_shear_modulus": 2.31, "young_moduli_along_x_y_z_GPa": [166, 209, 171], "linear_compressibilities_along_x_y_z_per_TPa": [2.75, 2.17, 1.97], "longitudinal_sound_speed_km_per_s": 5.62, "transverse_sound_speed_km_per_s": 2.95, "mean_sound_speed_km_per_s": 3.29, "debye_temperature_K": 396, "minimum_lattice_thermal_conductivity_W_per_m_K": 1.0}, "structure": {"cell": {"a": 11.718, "b": 5.624, "c": 7.889, "beta": 110.5}, "sites": [["La", "8f", 0.1712, 0.4739, 0.3325], ["Hf", "4a", 0, 0, 0], ["O", "4e", 0, 0.1319, 0.25], ["O", "8f", 0.1367, 0.2475, 0.0347], ["O", "8f", 0.1473, 0.2409, 0.6031]], "relaxed_in": "r²SCAN", "starting_structure": "a calculated one from the Alexandria database"}, "ground_state": {"method": "r²SCAN", "program": "dft", "energy_above_hull_meV_per_atom": 49, "magnetic_order": "none"}, "notes_on_the_results": {"notes": ["The remaining notes are on the crystal's structure and ground state.", "Another structure of this formula, one from the Materials Project in space group Pnma, lies 22 meV per atom below the crystal."]}, "run_times": {"this_property": ["r²SCAN relaxation in a fixed cell for the elastic constants, 9 runs (16 atoms, 72 k-points): from 9 s (2 steps) to 24 s (5 steps) on 16 vCPUs (AMD EPYC), summing to 2.6 min."]}}